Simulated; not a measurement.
{"formula": "BaPu(PO4)2", "space_group": "C2/m", "property": "relaxed structure and formation energy", "method": {"name": "r²SCAN+U (U = 1 eV on Pu)", "program": "dft", "known_error": "On 18 oxides and halides of Np and Pu in our tests, each left out of the fit of its elements' energies, it missed measured formation enthalpies by 0.04 eV per atom on average, but, partly against estimated enthalpies, it put some halides 0.05 to 0.27 too low."}, "notes": ["A learned potential took the relaxation's first steps, and DFT finished it. No distortion of lower symmetry was looked for, except any that an order of spins or orbitals brings, so the crystal may be unstable against one.", "The values with spin–orbit coupling rest on a further run, with no atom moved and the spins started along c. All the others leave it out.", "The hull is built from a list of measured and predicted phases of these elements, in the same method. Most of those were relaxed by a learned potential and then loosely by DFT, which in a few left the potential's cell as it was.", "The energies of the metals with a U, and of O₂, F₂ and Cl₂, each have a shift that is fitted to measured formation enthalpies.", "The density takes Pu's mass number as 244.", "A label such as O1 counts that element's sites, in the structure's order.", "The formation energy is relative to bcc Ba, Pu's fitted energy, black P (measured enthalpies usually start from red P or else from white P, which lies higher) and O₂'s fitted energy.", "The moments on plutonium are the spins alone, without the orbital moment, which opposes the spin and is usually as large or larger. The real moments on plutonium, and their order, may be quite different, or they may vanish.", "Plutonium has no stable isotope, so this crystal is radioactive.", "The formation energy isn't corrected for spin–orbit coupling.", "In our tests on NpO₂ and PuO₂, the gap in r²SCAN+U was 0.9 to 1.4 eV too narrow (against the measured gaps in McCleskey et al., J. Appl. Phys. 113, 013515, 2013).", "r²SCAN+U can choose the wrong magnetic order, or give one to a crystal that really has none."], "caution": "Some of these results are doubtful; see the notes after them.", "values": {"formation_energy_eV_per_atom": -3.075, "energy_above_hull_meV_per_atom": 55, "band_gap_eV": 1.78, "gap_is_direct": false, "least_direct_gap_eV": 1.81, "density_g_per_cm3": 5.15, "volume_Å3_per_atom": 15.36, "magnetic_order": "ferromagnetic", "kind_of_order_is_decided_in_this_method": false, "net_moment_μB_per_formula_unit": 4.0, "band_gap_with_spin_orbit_eV": 1.9, "dimensions_of_bonding": 3, "is_polar": false, "nearest_neighbours_Å": {"P–O": 1.51, "Pu–O": 2.2, "Ba–O": 2.77}, "neighbours": {"Ba": "10 O (2 at 2.77, 4 at 2.79 and 4 at 3.21 Å)", "Pu": "6 O (2 at 2.20 and 4 at 2.26 Å) [PuO₆ octahedron, angles 78 to 102°]", "P": "4 O (1 at 1.51 and 3 at 1.55 Å)", "O1": "1 P at 1.55 Å and 1 Pu at 2.20 Å", "O2": "1 P at 1.51 Å and 3 Ba (1 at 2.77 and 2 at 3.21 Å)", "O3": "1 P at 1.55 Å, 1 Pu at 2.26 Å and 1 Ba at 2.79 Å"}, "lowest_mixture_of_other_formulas": [{"formula": "Pu2O(PO4)2", "space_group": "Cmce", "share_of_atoms": 0.542, "formation_energy_eV_per_atom": -3.032, "structure_is_by_analogy": true}, {"formula": "Ba2P2O7", "space_group": "Pnma", "share_of_atoms": 0.458, "formation_energy_eV_per_atom": -3.112, "structure_is_from": "the Materials Project"}], "energy_above_that_mixture_meV_per_atom": -6}, "structure": {"cell": {"a": 8.264, "b": 5.374, "c": 8.312, "beta": 93.25}, "sites": [["Ba", "2a", 0, 0, 0], ["Pu", "2c", 0, 0, 0.5], ["P", "4i", 0.3812, 0, 0.7292], ["O", "4i", 0.2579, 0, 0.582], ["O", "4i", 0.3107, 0, 0.8928], ["O", "8j", 0.0124, 0.2645, 0.289]], "relaxed_in": "r²SCAN+U (U = 1 eV on Pu)", "before_relaxation": {"source": "a calculated one from the Open Quantum Materials Database", "space_group": "C2/m", "cell": {"a": 8.471, "b": 5.439, "c": 8.148, "beta": 93.16}, "sites": [["Ba", "2a", 0, 0, 0], ["Pu", "2c", 0, 0, 0.5], ["P", "4i", 0.373, 0, 0.7308], ["O", "4i", 0.2521, 0, 0.5806], ["O", "4i", 0.3061, 0, 0.8998], ["O", "8j", 0.0217, 0.2666, 0.2897]]}}, "notes_on_the_results": {"notes": ["Through its 10 O, Ba shares edges with 6 Ba, 2 Pu and 4 P, and corners with 2 P. Through its 6 O, Pu shares edges with 2 Ba, and corners with 6 P. Through its 4 O, P shares edges with 2 Ba, and corners with 1 Ba and 3 Pu.", "The crystal lies 55 meV per atom above another structure of this formula, one built by analogy with a form of BaNpP₂O₈, in space group C2/c. That structure has a formation energy of −3.129 eV per atom and 13.0 Å³ per atom, and is listed with 24 atoms in its primitive cell. On its own mesh of k-points, that structure's gap is 2.1 eV in r²SCAN+U (a full calculation may find another magnetic order, and a gap that differs by about 1 eV).", "The magnetic order is undecided, since the lowest states are too close to rank with confidence.", "Occupations of the f shells' natural orbitals, out of 1 for each spin, with U = 1 eV on Pu: Pu, majority 0.99 × 4, 0.17, 0.14, 0.04 and minority 0.13, 0.11, 0.07, 0.04 × 2, 0.03, 0.00. These 5f orbitals are found without spin–orbit coupling, which would mix them, so the real states are combinations of them.", "The electrons with a U may settle in several states, and this is the lowest that a search found in this cell.", "The band gap is indirect, from the zone-boundary point k = (0.5, 0.5, 0) to the zone-boundary point k = (1, 0, 0). Both edges of the gap belong to the majority spin. The least direct gap within one spin lies at the zone-boundary point k = (0.5, 0.5, 0). Here k is in the reciprocal axes of the conventional cell."]}, "run_times": {"relaxation_and_ground_state": ["The learned potential PET-OMat, first guess at the structure, which DFT may not use (12 atoms): 16 s on 4 vCPUs (AMD EPYC).", "r²SCAN+U single point, 11 runs (spin-polarised): from 14 s (12 atoms, 30 k-points, light settings) to 77 s (12 atoms, 48 k-points) on 4 vCPUs, summing to 7.5 min.", "r²SCAN+U single point, 7 runs (spin-polarised): from 14 s (24 atoms, 36 k-points, light settings) to 2.0 min (48 atoms, 60 k-points) on 16 vCPUs, summing to 4.3 min.", "r²SCAN+U search for the lowest filling of the orbitals, 2 runs (12 atoms, 18 k-points, spin-polarised, light settings): 28 s to 3.9 min each on 4 vCPUs (Intel Xeon).", "r²SCAN+U relaxation (12 atoms, 48 k-points, spin-polarised, 12 steps): 74 s on 16 vCPUs (AMD EPYC).", "r²SCAN+U single point with band energies, 2 runs (12 atoms, 240 k-points, spin-polarised): 21 s (bands at 103 k-points) and 40 s (bands at 12 k-points) on 16 vCPUs.", "r²SCAN+U single point with band energies (12 atoms, 32 k-points, bands at 15 k-points, spin-polarised): 35 s on 4 vCPUs (Intel Xeon).", "r²SCAN+U+SOC single point with band energies, 2 runs (12 atoms, 32 k-points): 34 s (bands at 15 k-points) and 3.9 min (with a search for the band edges over many further k-points) on 16 vCPUs.", "Together these used 3.8 vCPU-hours."]}}